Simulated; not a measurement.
{"formula": "SrIr2As2", "space_group": "I4/mmm", "property": "plasma frequency and Fermi velocity", "method": {"name": "r²SCAN", "program": "The DFT code and BoltzTraP2 26.3.1", "known_error": "In our tests on 28 metals, its plasma frequencies missed the measured ones by 13% in the median and were mostly too high, most of all in the magnets Fe and FeSn, at 1.7 and 2.6 times the measured."}, "notes": ["BoltzTraP2 interpolated the bands from 187 irreducible k-points. The sums over the Fermi surface are at 300 K, without spin–orbit coupling. The plasma frequency is Drude's, unscreened. All electrons are taken to have one mean free path λ, which isn't calculated. Correlations that make electrons heavier are left out."], "structure": {"cell": {"a": 4.055, "c": 12.28}, "sites": [["Sr", "2a", 0, 0, 0], ["Ir", "4d", 0, 0.5, 0.25], ["As", "4e", 0, 0, 0.3634]], "relaxed_in": "r²SCAN", "starting_structure": "a calculated one from the Materials Cloud three-dimensional crystals database, as copied in the data set Massive Atomic Diversity"}, "values": {"plasma_frequency_eV": 4.38, "rms_fermi_velocity_1e5_m_per_s": 5.94, "resistivity_times_mean_free_path_1e-16_ohm_m2": 15.9, "lowest_plasma_frequency_eV": 4.19, "highest_plasma_frequency_eV": 4.75, "resistivity_times_mean_free_path_along_best_axis_1e-16_ohm_m2": 13.6, "resistivity_times_mean_free_path_along_worst_axis_1e-16_ohm_m2": 17.4}, "ground_state": {"method": "r²SCAN", "program": "dft", "energy_above_hull_meV_per_atom": 29, "magnetic_order": "none"}, "notes_on_the_results": {"notes": ["The plasma frequency is 4.19 eV in the ab plane and 4.75 along c, with a root mean square of 4.38.", "The resistivity times λ is 17.4 × 10⁻¹⁶ Ω m² in the ab plane and 13.6 along c, with a harmonic mean of 15.9.", "The remaining notes are on the crystal's structure and ground state.", "The crystal lies 29 meV per atom above another structure of this formula, one built by analogy with a form of SrIr₂P₂, in space group P3_221."]}, "run_times": {"this_property": ["r²SCAN single point with band energies, 3 runs (5 atoms, 512 k-points): from 6 s (bands at 87 k-points) to 25 s (bands at 320 k-points) on 4 vCPUs, summing to 46 s.", "BoltzTraP2, band interpolation and Boltzmann transport, 2 runs (5 atoms, 2 bands): 6 s (87 irreducible k-points) and 6 s (187 irreducible k-points) on 4 vCPUs (AMD EPYC).", "Together these used 3.9 vCPU-minutes."]}}